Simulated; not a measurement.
{"material": "amorphous WO₃", "defect": "interstitial F", "method": "These results are calculated by density functional theory, in the hybrid HSE06 unless a key names another functional. The film is modelled by 6 periodic cells, with no surface, which were chosen from 7 for a low energy and a wide gap. First the learned potential PET-MAD-S 1.6 quenched them from the melt at about 70 K/ps, with springs to keep hot anions from pairing. r²SCAN then aged each by keeping whichever of over 100 local disturbances lowered it, and r²SCAN+rVV10 relaxed it to zero stress. Plain r²SCAN then relaxed its atoms once more. Each site is a random hollow of a cell. The film only relaxes about the defect, and isn't melted or annealed with it, so an impurity that was there during growth may be bonded otherwise. The search can move the defect by a bond or more, and to another place at each charge. Our plane-wave PAW DFT code relaxed each charge at fixed volume and spin, first in r²SCAN (500 eV) from distorted starts and from the neighbouring charges' structures, and then in HSE06 (450 eV) from the best of those, at Γ. Spin–orbit coupling and zero-point motion are left out. Charged cells have Kumagai and Oba's correction, and vertical levels that of Gake et al., both in our own code, with the film's dielectric constants from perturbation theory in r²SCAN, at Γ in one to three of its cells.", "known_error": "In our tests, mostly on vacancies, H and main-group guests in oxides and nitrides, a site's thermodynamic level in HSE06 moved by 0.05 eV in VASP at the same structures (root mean square), by 0.2 in a cell four times as large, and by 0.2 with 60% more starts, which moved a mean of six sites by 0.1. Most hardly moved, and a few by 1 eV or more. Those starts moved HSE06's vertical levels by 0.4 eV, and formation energies in both HSE06 and r²SCAN by 0.2, apart from two sites in Si₃N₄. Where we compared them, HSE06's gaps of such cells lay from about 1.5 eV under measured ones (SiO₂ and AlN) to about 1 over (Nb₂O₅), so whether a level near an edge is in a real film's gap isn't settled.", "check_against_measurements": "In HSE06, eleven vertical levels in amorphous oxides were 0.9 eV from measured absorption, photoemission and detrapping energies (root mean square), which misses our bar of 0.6, though an absorption also has the attraction that these leave out. The error in a change was 1.2 eV, against 2.1 for predicting none. HSE06's thermodynamic levels in two silicate glasses failed against redox potentials in melts: under 80% of pairs were in order, and changes were worse than predicting none. A melt compensates each charge and these cells don't, and the errors follow the defect's charge, by about 1 eV for each unit.", "definitions": "A level is the Fermi level at which two relaxed charges are equal in energy, whatever barrier lies between them. A vertical level keeps the atoms of its first charge, and has no attraction between electron and hole. Each method's edges are its own highest filled and lowest empty levels of the same cell with nothing added. They can be tail states, and they and the film's own traps can lie on the miscoordinated atoms that a fast quench leaves. U is the level at which a charge gains an electron less that at which it loses one. It is given only at sites where every carrier is on or beside the defect, so its mean needn't be the difference of the mean levels. A carrier counts as spread if under about half of it lies in a sphere of 15 atoms' volume. So small a cell can't hold a shallow, hydrogen-like state. A state with no unpaired electron is spin-restricted. Each method has its own state of each charge, which is the lowest that it found, except that one with a spread carrier has to be 0.7 eV lower to count, and one with a carrier trapped elsewhere 0.5 eV. Charges that weren't tried can be lower, as the film itself can trap further carriers. A bond is any contact within 0.45 Å of the covalent radii's sum that no third atom bridges at over 80°. Formation energies have the Fermi level at the method's own valence edge, and exchange atoms with F₂ molecules. They leave out what the glass itself gained, where undoing the defect shows a gain. An atom's spin or share is that in its Voronoi cell.", "charges_tried": ["0", "−1"], "site": "4 of 6", "place_angstrom": [9.88, 7.44, 0.78], "the_host_cells_atoms_by_number_of_bonds_in_r2scan": {"O": {"1": 19, "2": 57, "3": 5}, "W": {"4": 2, "5": 10, "6": 15}}, "structure_before_relaxing_made_from_the_r2scan_host": {"lattice_angstrom": [[11.431, 1.325, -2.055], [1.124, 13.928, 0.415], [-1.978, 0.511, 13.514]], "positions_angstrom": {"O1": [3.2, 6.25, 3.5], "O2": [7.05, 8.84, 0.23], "O3": [9.49, 2.51, 4.41], "O4": [0.54, 2.2, 6.27], "O5": [6.34, 2.39, -1.17], "O6": [10.69, 13.88, 4.27], "O7": [8.64, 14.05, 0.04], "O8": [5.62, 5.25, 11.25], "O9": [0.98, 9.41, 4.62], "O10": [8.27, 1.35, 2.01], "O11": [3.56, 6.27, 8.43], "O12": [8.55, 11.13, 5.32], "O13": [7.26, 13.14, 9.06], "O14": [10.4, 10.38, 7.37], "O15": [6.37, 2.67, 10.23], "O16": [5.33, 1.61, 7.97], "O17": [4.33, 9.61, 0.04], "O18": [4.48, 1.86, 2.09], "O19": [3.82, 9.11, 11.07], "O20": [3.67, 11.25, 3.36], "O21": [5.76, 5.22, 2.84], "O22": [-1.03, 11.6, 11.12], "O23": [11.24, 13.14, 6.63], "O24": [1.69, 2.3, 2.77], "O25": [0.17, 7.89, 0.88], "O26": [0.58, 6.69, 4.61], "O27": [1.44, 10.35, 10.63], "O28": [2.45, 7.39, 6.14], "O29": [1.41, 13.64, 7.34], "O30": [6.01, 12.01, 4.44], "O31": [4.66, 12.46, 0.79], "O32": [6.53, 11.62, 7.15], "O33": [4.87, 10.56, 9.06], "O34": [4.22, 13.76, 3.25], "O35": [3.7, 3.9, 9.62], "O36": [6.01, 10.63, 2.2], "O37": [5.68, 4.47, 7.84], "O38": [2.9, 1.15, 5.2], "O39": [2.17, 9.23, 2.4], "O40": [11.5, 11.4, 4.9], "O41": [1.48, 4.35, 5.12], "O42": [3.83, 5.21, 6.0], "O43": [-1.5, 8.32, 5.34], "O44": [10.07, 16.51, 0.05], "O45": [10.23, 1.67, 7.07], "O46": [4.93, 12.65, 12.96], "O47": [3.14, -0.08, 7.71], "O48": [6.78, 2.59, 3.75], "O49": [1.82, 11.63, 5.4], "O50": [3.94, 4.29, 1.57], "O51": [3.28, 2.9, 7.21], "O52": [2.55, 8.77, 8.72], "O53": [7.66, 11.94, 13.48], "O54": [3.45, 11.89, 10.87], "O55": [3.1, 14.53, 11.92], "O56": [1.32, 12.4, 12.23], "O57": [5.68, 14.54, 10.8], "O58": [2.41, 15.31, 9.29], "O59": [2.36, 11.25, 8.11], "O60": [0.99, 11.76, 2.71], "O61": [1.59, 10.38, 0.25], "O62": [7.95, 1.19, 8.62], "O63": [6.45, 11.77, 10.97], "O64": [7.92, 1.33, 5.91], "O65": [0.25, 7.52, 7.42], "O66": [6.55, 3.11, 1.23], "O67": [6.94, -0.07, 11.0], "O68": [8.9, 12.85, 7.01], "O69": [6.73, 13.31, 2.24], "O70": [5.19, 7.74, 2.18], "O71": [1.44, 5.14, 7.63], "O72": [2.03, 8.49, -1.16], "O73": [3.29, 6.58, 13.56], "O74": [4.15, 3.15, 4.1], "O75": [2.82, 6.93, 0.98], "O76": [1.2, 6.7, 9.9], "O77": [-1.05, 4.84, 6.06], "O78": [6.34, 14.09, 6.29], "O79": [-0.59, 3.18, 8.2], "O80": [7.76, 10.2, 9.12], "O81": [8.13, 13.72, 4.56], "W82": [-0.1, 1.39, 7.91], "W83": [6.54, 11.37, 9.06], "W84": [9.46, 15.22, 4.28], "W85": [5.48, 3.41, 2.76], "W86": [1.13, 11.89, 7.05], "W87": [3.16, 12.92, 12.4], "W88": [1.75, 8.44, 0.72], "W89": [5.01, 3.72, 10.87], "W90": [3.12, 1.65, 3.37], "W91": [6.05, 0.86, 9.54], "W92": [7.59, 1.82, 0.3], "W93": [2.4, 5.95, 5.01], "W94": [10.13, 11.55, 6.18], "W95": [0.28, 10.89, 12.04], "W96": [0.15, 8.14, 5.63], "W97": [5.65, 9.17, 1.14], "W98": [1.84, 7.11, 8.4], "W99": [6.77, 12.91, 12.43], "W100": [3.19, 10.18, 9.94], "W101": [3.9, 1.12, 6.79], "W102": [1.99, 10.71, 3.57], "W103": [5.31, 12.41, 2.5], "W104": [9.91, 14.45, 7.63], "W105": [0.3, 4.03, 6.68], "W106": [4.0, 4.58, 7.75], "W107": [4.41, 6.02, 1.5], "W108": [7.2, 12.54, 5.62], "F109": [9.88, 7.44, 0.78]}}, "gap_in_hse06_ev": 3.85, "gap_in_r2scan_ev": 2.79, "levels": [{"charges": "0/−1", "above_valence_edge_in_hse06_ev": 1.11, "below_conduction_edge_in_hse06_ev": 2.75, "above_valence_edge_in_r2scan_ev": 0.36, "notes_on_hse06": ["Here the spin changes on the atoms beside the F, and hardly on the F itself."]}], "vertical_levels": [{"from_charge": "0", "to_charge": "−1", "above_valence_edge_in_hse06_ev": 3.11, "below_conduction_edge_in_hse06_ev": 0.74}], "states_in_hse06": [{"charge": "0", "unpaired_electrons": 1, "carriers": "on or beside the defect", "lowest_of_the_charges_tried_at_fermi_levels": "below 1.11 eV", "formation_energy_in_hse06_ev": -0.77, "formation_energy_in_r2scan_ev": -0.83, "bonds_of_the_added_F": "W at 1.85 Å", "atoms_with_most_spin": [{"atom": "O50", "spin": 0.85, "from_the_added_atom_angstrom": 3.1, "bonds": "W at 1.95, W at 2.32 Å"}, {"atom": "O73", "spin": 0.21, "from_the_added_atom_angstrom": 5.0, "bonds": "W at 1.70 Å"}], "unpaired_electrons_tried_in_either_method": [1], "starts": {"HSE06": 2, "r²SCAN": 24}, "largest_force_ev_per_angstrom": 0.017, "relaxed_positions_of_atoms_that_moved_over_0.15_angstrom": {"O1": [3.77, 6.33, 3.43], "O2": [8.08, 9.39, 1.04], "O3": [9.35, 2.61, 3.81], "O4": [0.68, 2.04, 6.65], "O5": [6.44, 2.53, -1.25], "O8": [5.91, 5.29, 11.18], "O9": [0.66, 9.48, 4.57], "O10": [7.93, 1.15, 1.93], "O12": [8.13, 11.12, 5.52], "O14": [10.31, 10.42, 7.19], "O16": [5.14, 1.7, 8.13], "O17": [5.5, 9.92, 0.03], "O18": [4.32, 1.99, 2.01], "O19": [3.66, 8.93, 11.13], "O20": [3.49, 11.27, 3.41], "O21": [5.93, 5.19, 2.73], "O23": [11.14, 13.09, 6.5], "O24": [1.46, 2.36, 2.7], "O25": [0.4, 7.5, 0.84], "O26": [-0.81, 7.09, 4.7], "O28": [1.81, 7.13, 5.11], "O29": [1.29, 13.62, 7.57], "O30": [5.68, 12.26, 4.64], "O31": [4.64, 12.22, 0.99], "O32": [6.26, 11.79, 7.27], "O33": [4.89, 10.41, 9.22], "O34": [4.03, 13.91, 3.21], "O35": [3.9, 4.05, 9.56], "O36": [6.11, 10.73, 2.64], "O37": [5.69, 4.61, 7.6], "O38": [3.03, 1.45, 5.08], "O39": [1.95, 9.35, 2.38], "O40": [11.78, 11.44, 5.05], "O41": [1.44, 4.3, 5.36], "O42": [3.7, 5.39, 5.96], "O43": [-1.54, 8.94, 6.42], "O44": [10.11, 16.44, 0.2], "O45": [10.27, 1.58, 7.28], "O46": [5.09, 12.57, 13.03], "O47": [3.03, 0.02, 7.45], "O48": [6.54, 2.56, 3.77], "O50": [3.92, 4.55, 1.38], "O51": [3.3, 3.05, 7.17], "O53": [7.86, 12.03, 13.44], "O54": [3.43, 11.67, 11.02], "O55": [3.02, 14.14, 12.23], "O56": [1.36, 11.96, 12.53], "O58": [2.64, 15.01, 9.69], "O59": [2.51, 11.31, 8.2], "O60": [0.87, 11.91, 2.85], "O61": [1.19, 10.14, 0.03], "O62": [7.78, 1.15, 8.41], "O64": [8.15, 1.33, 5.72], "O65": [0.53, 7.4, 7.32], "O69": [6.53, 13.42, 2.35], "O70": [5.85, 7.78, 2.05], "O71": [1.59, 5.06, 7.93], "O72": [2.43, 8.44, -1.04], "O73": [3.42, 6.45, 13.54], "O74": [3.83, 3.57, 3.75], "O75": [3.26, 7.31, 1.11], "O76": [1.15, 6.75, 10.09], "O77": [-0.98, 4.57, 6.54], "O78": [6.44, 14.3, 6.42], "O79": [-0.24, 3.02, 8.64], "O80": [7.74, 10.24, 8.96], "W82": [0.14, 1.27, 8.35], "W84": [9.5, 15.15, 4.15], "W86": [1.21, 11.84, 7.19], "W87": [3.3, 12.55, 12.66], "W89": [5.18, 3.81, 10.81], "W90": [2.95, 1.82, 3.25], "W93": [2.53, 5.67, 4.5], "W94": [10.02, 11.49, 5.94], "W95": [0.22, 10.77, 11.94], "W96": [-0.04, 8.21, 5.68], "W97": [6.43, 9.43, 1.43], "W98": [1.83, 7.0, 8.58], "W102": [1.81, 10.8, 3.67], "W103": [5.16, 12.5, 2.71], "W105": [0.51, 3.9, 6.91], "W106": [4.01, 4.71, 7.67], "W107": [4.75, 6.31, 1.55], "F109": [12.88, 6.59, 1.0]}}, {"charge": "−1", "unpaired_electrons": 0, "lowest_of_the_charges_tried_at_fermi_levels": "above 1.11 eV", "formation_energy_in_hse06_ev": 0.34, "formation_energy_in_r2scan_ev": -0.47, "correction_included_in_hse06_ev": -0.09, "bonds_of_the_added_F": "W at 1.85 Å", "unpaired_electrons_tried_in_either_method": [0], "starts": {"HSE06": 2, "r²SCAN": 16}, "largest_force_ev_per_angstrom": 0.018, "relaxed_positions_of_atoms_that_moved_over_0.15_angstrom": {"O1": [3.85, 6.35, 3.48], "O2": [7.93, 9.26, 1.01], "O3": [9.39, 2.58, 3.9], "O4": [0.72, 2.06, 6.63], "O8": [5.89, 5.24, 11.21], "O9": [0.61, 9.51, 4.53], "O10": [8.06, 1.15, 1.91], "O12": [8.13, 11.15, 5.46], "O14": [10.28, 10.4, 7.15], "O16": [5.15, 1.7, 8.13], "O17": [5.34, 9.92, 0.04], "O18": [4.36, 2.02, 1.95], "O19": [3.69, 8.93, 11.1], "O20": [3.48, 11.31, 3.39], "O21": [6.08, 5.23, 2.69], "O23": [11.15, 13.07, 6.52], "O24": [1.57, 2.46, 2.68], "O25": [0.39, 7.56, 0.84], "O26": [-0.76, 7.07, 4.68], "O28": [1.88, 7.27, 5.12], "O29": [1.28, 13.62, 7.53], "O30": [5.67, 12.29, 4.62], "O31": [4.61, 12.26, 0.96], "O32": [6.27, 11.77, 7.24], "O33": [4.87, 10.41, 9.17], "O34": [4.05, 13.94, 3.19], "O35": [3.89, 4.02, 9.57], "O36": [6.08, 10.76, 2.62], "O37": [5.69, 4.63, 7.64], "O38": [3.07, 1.43, 5.06], "O39": [2.01, 9.31, 2.41], "O40": [11.77, 11.43, 5.03], "O41": [1.48, 4.36, 5.36], "O42": [3.7, 5.45, 6.01], "O43": [-1.53, 8.9, 6.41], "O45": [10.27, 1.56, 7.25], "O46": [5.08, 12.5, 13.03], "O47": [3.02, 0.04, 7.46], "O48": [6.63, 2.56, 3.67], "O50": [4.19, 4.54, 1.34], "O51": [3.32, 3.06, 7.16], "O53": [7.85, 11.98, 13.41], "O54": [3.45, 11.67, 11.0], "O55": [3.1, 14.15, 12.21], "O56": [1.35, 12.06, 12.42], "O58": [2.61, 15.02, 9.67], "O59": [2.5, 11.31, 8.18], "O60": [0.86, 11.88, 2.79], "O61": [1.35, 10.21, 0.12], "O62": [7.8, 1.11, 8.43], "O64": [8.11, 1.33, 5.74], "O65": [0.54, 7.39, 7.3], "O69": [6.54, 13.43, 2.32], "O70": [5.69, 7.86, 2.18], "O71": [1.58, 5.05, 7.95], "O72": [2.35, 8.44, -1.07], "O73": [3.65, 6.85, 13.49], "O74": [4.0, 3.51, 3.82], "O75": [3.2, 7.2, 1.08], "O76": [1.1, 6.77, 10.09], "O77": [-0.96, 4.55, 6.5], "O78": [6.46, 14.3, 6.45], "O79": [-0.27, 3.01, 8.6], "O80": [7.72, 10.21, 8.95], "W82": [0.12, 1.27, 8.32], "W85": [5.53, 3.5, 2.63], "W87": [3.29, 12.54, 12.65], "W89": [5.18, 3.77, 10.81], "W90": [3.05, 1.86, 3.22], "W93": [2.58, 5.79, 4.52], "W94": [10.02, 11.48, 5.92], "W96": [-0.02, 8.22, 5.66], "W97": [6.3, 9.4, 1.44], "W98": [1.81, 7.0, 8.59], "W101": [3.92, 1.26, 6.73], "W102": [1.81, 10.79, 3.63], "W103": [5.17, 12.52, 2.68], "W105": [0.54, 3.91, 6.87], "W106": [4.01, 4.72, 7.7], "W107": [4.8, 6.22, 1.44], "W108": [7.07, 12.63, 5.66], "F109": [12.91, 6.71, 1.03]}}]}